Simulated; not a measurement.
{"formula": "ThHfN2Te", "space_group": "P2_1/m", "property": "effective masses", "method": {"name": "r²SCAN without spin–orbit coupling or phonons, as the bare bands' conductivity masses, averaged over each edge's carriers at 300 K", "program": "The DFT code and BoltzTraP2 26.3.1", "known_error": "We have no test on the bands of thorium, whose masses depend strongly on the functional."}, "notes": ["A carrier's mass is the harmonic mean over directions.", "The distance to the next band is the least at one k-point, among the states within 0.1 eV of the edge.", "In reality an actinide's 5f bands are much changed by spin–orbit coupling and by correlation, which are left out, so the figures for any edge that is made of them are only a rough guide.", "Coordinates of k are in the reciprocal axes of the conventional cell.", "The remaining notes are on the crystal's structure and ground state.", "The gap in r²SCAN is typically 20 to 30% too narrow, by our tests."], "structure": {"cell": {"a": 7.173, "b": 4.159, "c": 7.776, "beta": 113.16}, "sites": [["Th", "2e", 0.1731, 0.25, 0.4361], ["Hf", "2e", 0.1249, 0.25, 0.9285], ["N", "2e", 0.9708, 0.25, 0.1031], ["N", "2e", 0.9891, 0.25, 0.6321], ["Te", "2e", 0.5174, 0.25, 0.2401]], "relaxed_in": "r²SCAN", "starting_structure": "a calculated one from the Alexandria database"}, "values": {"electron_mass_mₑ": 0.89, "electron_masses_by_direction_mₑ": {"at 6° from the normal to the ab plane": 0.61, "along b": 0.79, "at 6° from a": 2.1}, "electron_density_of_states_mass_mₑ": 1.7, "effective_density_of_conduction_states_at_300_K_per_cm3": 5.4e+19, "conduction_bottom_at": "near k = (0.5, 0.45, −0.5)", "distance_to_the_next_conduction_band_eV": 0.0, "hole_mass_mₑ": 0.65, "hole_masses_by_direction_mₑ": {"along b": 0.26, "along [101]": 1.6, "at 4° from [10−1]": 5.2}, "hole_density_of_states_mass_mₑ": 1.3, "effective_density_of_valence_states_at_300_K_per_cm3": 3.7e+19, "valence_top_at": "zone-boundary point k = (0.5, 0, −0.5)", "distance_to_the_next_valence_band_eV": 0.44}, "ground_state": {"method": "r²SCAN", "program": "dft", "energy_above_hull_meV_per_atom": 14, "magnetic_order": "none"}, "run_times": {"this_property": ["r²SCAN single point with band energies, 2 runs (10 atoms, 50 k-points): 15 s (bands at 1 k-point) and 23 s (bands at 78 k-points) on 4 vCPUs (Intel Xeon).", "r²SCAN single point with band energies, 4 runs (10 atoms, 50 k-points): from 27 s (bands at 283 k-points) to 35 s (bands at 246 k-points) on 16 vCPUs (Intel Xeon), summing to 2.0 min.", "BoltzTraP2, band interpolation and Boltzmann transport (10 atoms, 5 bands, 567 irreducible k-points): 6 s on 4 vCPUs (AMD EPYC).", "Together these used 35 vCPU-minutes."]}}